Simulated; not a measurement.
{"material": "amorphous SiO₂/largely crystalline HfO₂ with an oxide layer of 75% Al and 25% Ti", "family": "dipole layers between amorphous silica and largely crystalline hafnia", "design": {"dopant": "Al", "codopant": "Ti", "share": 25}, "added_cations_1e14_per_cm2": {"Al": 5.44, "Ti": 1.81}, "method": "Learned potentials made this structure. NEP89 quenched the two films, and PET-MAD relaxed them, and then, with every mass set to 25 u, melted the middle of the stack at 5000 K, held it at 3200 K for 4.5 ps, cooled it to 1400 K in 9 ps and then to 100 K, and relaxed it. r²SCAN at 500 eV (PAW, Γ point, dipole correction) then relaxed it for up to 12 steps, towards 0.12 eV/Å. Atoms tagged 0 stayed where the potentials put them, and those tagged 2 moved as one body. The undoped stacks' and crystalline oxides' values were calculated beforehand in the DFT code, with the same PAW files. A threshold shift is the vacuum step of a blank, which is the same stack with a layer of HfO₂, less this stack's.", "check_against_measurements": "This method missed its check: for six elements, differences between mean shifts were 0.32 V off, where 0.25 was allowed and predicting no change gives 0.44. That supports a large change's direction, and not its size. The other quantities are unchecked. Measured with Al alone, in other stacks: +40 mV for each 10¹⁴/cm² (Suarez-Segovia et al., IEEE Electron Device Letters), and +0.12 V for 0.56 nm of its oxide (Zheng et al., IEEE Transactions on Electron Devices, 2022). Measured with Ti alone, in other stacks: about +0.25 V for 1 nm of its oxide (Maeng et al., Applied Physics Letters 96, 082905, 2010).", "limits": "There is no silicon channel, gate metal or fixed charge, and the layer was put at the interface by hand. The potentials have no explicit long-range electrostatics. PET-MAD's energies favour large dipoles more than r²SCAN's do, so it probably exaggerates differences between layers. The slab's free faces can set its gap. The melt's height is fixed by an assumed volume for each oxide, which the added thickness mostly repeats.", "note": "This is one small glass. Its step scatters from glass to glass by 0.6 to 1.2 V, depending on the layer, so only the mean of many is a prediction. A state's shares are as the DFT code divides it among the atoms, and another division would give other shares.", "zero_of_the_shifts": "The blank only adds HfO₂ to HfO₂, which should shift nothing, yet its vacuum step lies 0.26 ± 0.05 V from that of the stack with no layer, for an unknown cause. So the zero of these shifts is unsure by about that much, and those from the blank were mostly more negative than the measured ones.", "threshold_shift_of_all_cells_V": {"mean": 0.167, "standard_error": 0.069, "cells": 128, "mean_from_the_stack_with_no_layer": 0.431}, "r2SCAN": {"vacuum_step_hafnia_less_silica_eV": -1.703, "slab_gap_eV": 3.479, "highest_filled_state_shares": {"Si": 0.0, "O": 0.96, "Hf": 0.04, "Al": 0.0, "Ti": 0.0}, "lowest_empty_state_shares": {"Si": 0.0, "O": 0.21, "Hf": 0.03, "Al": 0.01, "Ti": 0.75}, "threshold_shift_V": -0.149, "largest_force_left_eV_per_angstrom": 0.11, "dopants": {"Al": {"effective_coordination_number": 3.8, "oxygen_bond_angstrom": 1.788, "share_of_its_oxygens_on_Si": 0.53, "share_of_its_oxygens_on_Hf": 0.42}, "Ti": {"effective_coordination_number": 4.56, "oxygen_bond_angstrom": 1.888, "share_of_its_oxygens_on_Si": 0.36, "share_of_its_oxygens_on_Hf": 0.64}}, "Si_O_Si_bridges": 42, "oxygens_on_one_Si": 12, "O_O_bonds": 0}, "structure_from_the_learned_potentials": {"cell_angstrom": [10.5, 10.5, 28.0], "elements": "Si Si Si O O O O O Si O O O O O O O O O Si O Si O O O Si O O O O O Si O Si O O Si Si O Si Si Si O O O Si O O O Si O O Si O Si Si O O O O O O O O Si O O O Si Si O Si Si Hf O O Hf Hf O Hf O O O O O O Hf O Hf O Hf Hf O O Hf Hf O O O O Hf O O Hf O O O O Hf Hf Hf O Hf O O O O O Hf O O O O O Hf O Hf Hf O Hf O O O Hf O Hf O O O O O Hf O O O Al O Al O Al O Ti Ti O O O Al O Al O Al O O O O O", "tags": "101000110010010110110100101010110101100011110110011011010001100101011000122122212221121222221212122211121121112211112121112121221111222221211121111111111111111111111", "positions_angstrom": [[5.399, 7.957, 11.362], [5.356, 6.507, 5.681], [5.391, 1.843, 9.024], [4.18, 5.397, 5.52], [1.628, 4.806, 5.448], [1.114, 8.47, 7.615], [0.959, 9.869, 12.45], [3.946, 7.486, 12.036], [8.049, 5.33, 5.893], [6.78, 2.412, 8.345], [8.339, 7.488, 17.545], [6.089, 2.103, 5.829], [2.906, 4.525, 7.744], [9.873, 2.475, 12.353], [0.042, 10.028, 5.816], [5.444, 4.224, 11.911], [2.789, 3.835, 11.793], [6.75, 5.894, 5.087], [2.872, 5.625, 8.946], [3.25, 10.131, 11.088], [1.043, 8.726, 6.023], [5.336, 7.982, 9.713], [2.514, 9.02, 5.463], [9.442, 9.755, 8.149], [0.254, 1.777, 9.351], [4.476, 9.098, 7.367], [3.999, 5.333, 10.056], [7.927, 3.803, 6.401], [9.273, 1.492, 10.004], [8.487, 1.21, 6.598], [0.271, 4.718, 10.185], [1.329, 0.986, 10.23], [0.017, 8.71, 8.773], [0.088, 5.022, 11.79], [3.513, 2.834, 5.807], [8.803, 1.506, 11.582], [6.736, 3.565, 12.579], [0.571, 7.324, 5.362], [4.574, 1.642, 6.18], [4.758, 7.742, 8.201], [4.15, 4.005, 10.955], [7.402, 2.359, 11.723], [5.573, 0.62, 10.056], [5.569, 9.47, 11.966], [0.358, 5.767, 5.801], [0.695, 3.296, 9.616], [0.898, 8.991, 10.086], [5.62, 6.753, 7.263], [9.351, 6.058, 8.327], [1.442, 5.74, 9.725], [9.287, 4.988, 9.532], [4.083, 9.208, 5.786], [4.508, 2.895, 9.85], [4.625, 2.1, 13.935], [9.804, 0.37, 7.02], [9.598, 7.439, 9.102], [4.896, 7.964, 5.062], [0.142, 5.61, 7.422], [4.504, 1.344, 7.785], [6.182, 2.872, 14.03], [5.62, 2.344, 16.717], [0.369, 1.413, 7.725], [4.37, 0.25, 5.362], [3.283, 7.249, 13.486], [9.456, 5.36, 5.066], [4.641, 1.522, 12.39], [3.315, 7.041, 8.367], [1.636, 10.117, 11.013], [4.735, 0.231, 11.398], [8.207, 6.273, 7.213], [3.06, 4.377, 6.121], [7.349, 2.369, 6.809], [4.692, 8.681, 18.22], [10.079, 5.088, 22.882], [6.582, 7.895, 22.938], [9.23, 7.12, 15.784], [1.333, 9.046, 22.507], [10.081, 10.338, 22.883], [8.33, 3.796, 22.511], [4.422, 6.522, 14.401], [1.331, 7.576, 21.116], [1.329, 5.052, 20.924], [3.08, 5.089, 22.878], [4.309, 0.098, 17.59], [0.775, 7.436, 16.482], [3.081, 1.213, 21.408], [10.131, 8.829, 14.649], [8.333, 9.045, 22.511], [6.578, 2.646, 22.938], [6.58, 1.209, 21.413], [1.33, 3.796, 22.506], [8.328, 2.325, 21.125], [3.76, 3.629, 18.585], [3.082, 6.463, 21.408], [8.448, 5.387, 18.678], [4.839, 10.302, 20.925], [6.551, 1.486, 19.342], [3.082, 7.899, 22.933], [4.836, 5.053, 20.926], [4.831, 3.796, 22.508], [2.789, 1.385, 19.288], [1.263, 4.911, 17.664], [1.405, 10.485, 18.497], [8.332, 7.576, 21.122], [7.23, 3.801, 18.216], [3.611, 3.296, 14.265], [8.33, 5.049, 20.928], [0.007, 3.673, 16.365], [8.491, 1.992, 18.679], [8.384, 9.048, 18.908], [4.833, 7.577, 21.12], [10.079, 1.21, 21.411], [4.899, 8.73, 16.105], [8.763, 3.428, 14.754], [3.092, 6.305, 19.303], [8.342, 0.12, 17.902], [8.33, 10.3, 20.928], [7.113, 3.45, 16.123], [6.58, 5.086, 22.885], [0.078, 8.952, 18.681], [4.814, 6.764, 17.422], [0.877, 3.822, 14.408], [1.329, 10.302, 20.924], [1.446, 3.361, 18.963], [10.084, 7.898, 22.934], [4.81, 1.841, 18.428], [4.834, 9.046, 22.509], [1.329, 2.325, 21.117], [1.275, 7.137, 18.452], [9.832, 3.706, 18.957], [1.139, 2.284, 17.335], [10.097, 6.456, 19.342], [6.582, 6.46, 21.412], [4.831, 2.327, 21.119], [10.08, 6.461, 21.41], [6.581, 10.336, 22.887], [3.082, 10.339, 22.877], [10.314, 1.174, 19.339], [3.079, 2.649, 22.932], [8.889, 2.449, 16.803], [4.787, 5.318, 18.814], [6.404, 8.874, 19.064], [10.081, 2.648, 22.935], [9.168, 5.24, 16.698], [7.905, 6.653, 12.962], [2.638, 8.776, 18.688], [9.848, 9.35, 12.899], [7.451, 7.238, 14.666], [0.279, 6.481, 12.78], [2.615, 8.462, 14.32], [9.706, 3.937, 13.397], [5.665, 6.91, 15.63], [2.024, 6.14, 13.286], [8.757, 0.06, 12.28], [6.621, 6.1, 19.343], [2.376, 4.176, 13.448], [9.768, 5.93, 14.118], [3.799, 10.154, 15.906], [9.473, 7.646, 12.35], [1.256, 8.802, 15.395], [6.624, 7.097, 11.9], [4.347, 0.805, 14.802], [1.994, 10.074, 16.375], [6.274, 5.244, 16.015], [7.838, 4.781, 12.779]]}, "structure_after_r2SCAN": {"cell_angstrom": [10.5, 10.5, 28.0], "elements": "Si Si Si O O O O O Si O O O O O O O O O Si O Si O O O Si O O O O O Si O Si O O Si Si O Si Si Si O O O Si O O O Si O O Si O Si Si O O O O O O O O Si O O O Si Si O Si Si Hf O O Hf Hf O Hf O O O O O O Hf O Hf O Hf Hf O O Hf Hf O O O O Hf O O Hf O O O O Hf Hf Hf O Hf O O O O O Hf O O O O O Hf O Hf Hf O Hf O O O Hf O Hf O O O O O Hf O O O Al O Al O Al O Ti Ti O O O Al O Al O Al O O O O O", "tags": "101000110010010110110100101010110101100011110110011011010001100101011000122122212221121222221212122211121121112211112121112121221111222221211121111111111111111111111", "positions_angstrom": [[5.619, 7.878, 11.301], [5.356, 6.507, 5.681], [5.427, 1.79, 9.007], [4.18, 5.397, 5.52], [1.628, 4.806, 5.448], [1.114, 8.47, 7.615], [1.231, 9.765, 12.434], [4.231, 7.304, 12.005], [8.049, 5.33, 5.893], [6.78, 2.412, 8.345], [8.913, 7.042, 17.46], [6.089, 2.103, 5.829], [2.906, 4.525, 7.744], [10.182, 2.312, 12.217], [0.042, 10.028, 5.816], [5.693, 4.124, 11.77], [3.021, 3.792, 11.835], [6.75, 5.894, 5.087], [2.938, 5.605, 8.947], [3.406, 9.986, 10.954], [1.043, 8.726, 6.023], [5.44, 7.936, 9.67], [2.514, 9.02, 5.463], [9.442, 9.755, 8.149], [0.37, 1.712, 9.345], [4.476, 9.098, 7.367], [4.105, 5.283, 10.011], [7.927, 3.803, 6.401], [9.421, 1.32, 9.995], [8.487, 1.21, 6.598], [0.345, 4.666, 10.111], [1.508, 0.954, 10.19], [0.017, 8.71, 8.773], [0.259, 4.885, 11.723], [3.513, 2.834, 5.807], [9.025, 1.344, 11.585], [6.946, 3.439, 12.503], [0.571, 7.324, 5.362], [4.574, 1.642, 6.18], [4.758, 7.742, 8.201], [4.32, 3.965, 10.92], [7.627, 2.194, 11.72], [5.688, 0.545, 9.988], [5.725, 9.388, 11.914], [0.358, 5.767, 5.801], [0.765, 3.249, 9.552], [0.91, 8.993, 10.079], [5.62, 6.753, 7.263], [9.351, 6.058, 8.327], [1.512, 5.719, 9.719], [9.342, 4.969, 9.523], [4.083, 9.208, 5.786], [4.536, 2.811, 9.842], [4.848, 1.898, 13.884], [9.804, 0.37, 7.02], [9.603, 7.435, 9.108], [4.896, 7.964, 5.062], [0.142, 5.61, 7.422], [4.504, 1.344, 7.785], [6.335, 2.765, 13.924], [6.197, 1.909, 16.532], [0.369, 1.413, 7.725], [4.37, 0.25, 5.362], [3.627, 7.017, 13.458], [9.456, 5.36, 5.066], [4.754, 1.398, 12.317], [3.315, 7.041, 8.367], [1.791, 10.061, 10.951], [4.864, 0.119, 11.32], [8.207, 6.273, 7.213], [3.06, 4.377, 6.121], [7.349, 2.369, 6.809], [5.29, 8.414, 18.115], [10.719, 4.605, 22.629], [7.223, 7.412, 22.684], [9.69, 6.788, 15.657], [1.973, 8.563, 22.253], [10.721, 9.855, 22.63], [8.97, 3.313, 22.258], [4.733, 6.18, 14.327], [1.971, 7.093, 20.863], [1.97, 4.569, 20.671], [3.72, 4.606, 22.625], [4.878, -0.282, 17.348], [1.252, 7.059, 16.298], [3.721, 0.73, 21.155], [10.537, 8.554, 14.58], [8.973, 8.562, 22.258], [7.218, 2.163, 22.685], [7.22, 0.726, 21.16], [1.97, 3.313, 22.253], [8.969, 1.842, 20.871], [4.384, 3.212, 18.359], [3.722, 5.98, 21.155], [9.057, 4.97, 18.466], [5.479, 9.819, 20.672], [7.189, 0.998, 19.092], [3.722, 7.416, 22.68], [5.476, 4.57, 20.673], [5.471, 3.313, 22.255], [3.438, 0.955, 19.077], [1.914, 4.577, 17.463], [1.983, 10.035, 18.37], [8.972, 7.092, 20.869], [7.827, 3.352, 18.073], [3.795, 3.03, 14.322], [8.97, 4.566, 20.675], [0.562, 3.3, 16.356], [9.104, 1.541, 18.373], [9.015, 8.661, 18.718], [5.474, 7.094, 20.867], [10.719, 0.727, 21.158], [5.453, 8.381, 15.877], [8.854, 3.052, 14.425], [3.697, 5.775, 19.082], [8.986, -0.332, 17.6], [8.97, 9.817, 20.675], [7.556, 3.155, 15.991], [7.22, 4.603, 22.632], [0.68, 8.492, 18.518], [5.211, 6.572, 17.31], [1.121, 3.591, 14.343], [1.969, 9.819, 20.671], [2.271, 3.022, 18.749], [10.724, 7.415, 22.681], [5.426, 1.413, 18.241], [5.475, 8.563, 22.256], [1.969, 1.842, 20.864], [1.918, 6.678, 18.25], [10.467, 3.28, 18.571], [1.816, 1.948, 17.183], [10.742, 5.973, 19.109], [7.222, 5.977, 21.159], [5.472, 1.844, 20.866], [10.72, 5.978, 21.157], [7.222, 9.853, 22.634], [3.722, 9.856, 22.624], [10.881, 0.696, 19.104], [3.719, 2.166, 22.679], [9.432, 2.077, 16.497], [5.479, 4.926, 18.429], [7.047, 8.479, 18.894], [10.721, 2.165, 22.682], [9.619, 4.839, 16.461], [8.146, 6.493, 12.833], [3.253, 8.345, 18.553], [10.138, 9.189, 12.874], [7.775, 6.85, 14.625], [0.549, 6.314, 12.699], [3.132, 8.307, 14.327], [9.942, 3.736, 13.298], [6.027, 6.592, 15.534], [2.274, 6.036, 13.288], [9.019, -0.093, 12.314], [7.222, 5.691, 19.098], [2.633, 3.981, 13.489], [10.095, 5.665, 14.014], [4.234, 9.73, 15.669], [9.725, 7.487, 12.33], [1.659, 8.51, 15.323], [6.891, 7.065, 11.808], [4.689, 0.541, 14.694], [2.459, 9.721, 16.314], [6.489, 4.86, 16.285], [8.053, 4.661, 12.665]]}, "run_times": ["melt and quench of 2 cells with the learned potential PET-MAD, 64 runs (165 atoms): 2,324 to 6,083 s each on 4 vCPUs (AMD EPYC, Intel Xeon).", "r²SCAN relaxation, 128 runs (165 atoms): 109 to 715 s each on 16 vCPUs (AMD EPYC, Intel Xeon).", "HSE06 single point, 4 runs (165 atoms): 461 to 932 s each on 16 vCPUs (AMD EPYC, Intel Xeon)."]}